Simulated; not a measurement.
{"formula": "Sc2CS", "space_group": "P6_3/mmc", "property": "relaxed structure and formation energy", "method": {"name": "r²SCAN", "program": "dft", "known_error": "On compounds other than oxides and halides in our tests, it missed measured formation enthalpies by 0.06 eV per atom and volumes by 1.6% on average. Its competing phases and elements may have used any of our builds. Put on one zero, their energies agreed within 0.13 meV per atom in nine of ten, but about one magnetic run in fifty ended in another state."}, "notes": ["A learned potential took the relaxation's first steps, and DFT finished it. No distortion of lower symmetry was looked for, except any that an order of spins or orbitals brings, so the crystal may be unstable against one.", "The hull is built from a list of measured and predicted phases of these elements, in the same method. Most of those were relaxed by a learned potential and then loosely by DFT, which in a few left the potential's cell as it was.", "In our tests the cohesive energies of 22 transition metals missed by 0.4 eV per atom on average, and a compound carries its elements' errors in proportion.", "The formation energy is relative to hcp Sc (ferromagnetic in r²SCAN, unlike the real metal; the moments lower that metal by about 40 meV per Sc atom), graphite and orthorhombic S₈."], "caution": "Some of these results are doubtful; see the notes after them.", "values": {"formation_energy_eV_per_atom": -1.544, "energy_above_hull_meV_per_atom": 7, "cohesive_energy_eV_per_atom": 6.2, "band_gap_eV": 0.0, "states_at_fermi_level_per_eV_per_atom": 0.015, "unenhanced_sommerfeld_coefficient_mJ_per_K2_per_mol_of_atoms": 0.04, "density_g_per_cm3": 3.62, "volume_Å3_per_atom": 15.35, "magnetic_order": "none", "dimensions_of_bonding": 3, "is_polar": false, "nearest_neighbours_Å": {"Sc–C": 2.34, "Sc–S": 2.66}, "neighbours": {"Sc": "3 C at 2.34 Å, 3 S at 2.66 Å and 10 Sc (3 at 3.15, 6 at 3.45 and 1 at 3.52 Å) [ScC₃S₃ octahedron, angles 81 to 95°]", "C": "6 Sc at 2.34 Å", "S": "6 Sc at 2.66 Å"}, "lowest_mixture_of_other_formulas": [{"formula": "Sc3CS2", "space_group": "C2/m", "share_of_atoms": 0.625, "formation_energy_eV_per_atom": -1.777, "structure_is_by_analogy": true}, {"formula": "Sc6C3S2", "space_group": "C2/m", "share_of_atoms": 0.229, "formation_energy_eV_per_atom": -1.3, "structure_is_from": "Alexandria"}, {"formula": "Sc3C4", "space_group": "P4/mnc", "share_of_atoms": 0.146, "formation_energy_eV_per_atom": -0.554, "structure_is_from": "the Materials Project"}], "energy_above_that_mixture_meV_per_atom": -55}, "structure": {"cell": {"a": 3.448, "c": 11.925}, "sites": [["Sc", "4f", "1/3", "2/3", 0.6024], ["C", "2a", 0, 0, 0], ["S", "2c", "1/3", "2/3", 0.25]], "relaxed_in": "r²SCAN", "before_relaxation": {"source": "a calculated one from the Open Quantum Materials Database", "space_group": "P6_3/mmc", "cell": {"a": 3.448, "c": 11.944}, "sites": [["Sc", "4f", "1/3", "2/3", 0.6025], ["C", "2a", 0, 0, 0], ["S", "2c", "1/3", "2/3", 0.25]]}}, "notes_on_the_results": {"notes": ["The states at the Fermi level are averaged over about 0.1 eV. The mesh of k-points doesn't resolve so few, so they and the Sommerfeld coefficient are only rough.", "Through its 3 C and 3 S, Sc shares a face with 1 Sc, edges with 9 Sc, and corners with 9 Sc (Sc–C/S–Sc 136 to 180°).", "The crystal lies 7 meV per atom above another structure of this formula, one from Alexandria in space group R-3m. That structure has a formation energy of −1.551 eV per atom and 15.3 Å³ per atom, and is listed with 4 atoms in its primitive cell. On its own mesh of k-points, that structure's gap is zero in r²SCAN.", "No lower state came from starting with parallel spins.", "Any gap is under 0.05 eV, as the valence and conduction bands touch or nearly do.", "Its bands, in r²SCAN, touch or overlap only slightly, and that functional can close a real gap."]}, "run_times": {"relaxation_and_ground_state": ["The learned potential PET-MAD, first guess at the structure, which DFT may not use (8 atoms): 14 s on 4 vCPUs (AMD EPYC).", "r²SCAN single point, 5 runs (8 atoms): from 7 s (300 k-points, light settings) to 12 s (980 k-points) on 4 vCPUs (AMD EPYC), summing to 44 s.", "r²SCAN relaxation (8 atoms, 363 k-points, 6 steps): 11 s on 4 vCPUs (AMD EPYC).", "r²SCAN single point with band energies, 2 runs (8 atoms, 576 k-points): 9 s (bands at 8 k-points) and 13 s (bands at 180 k-points) on 4 vCPUs (AMD EPYC).", "r²SCAN single point with band energies (8 atoms, 576 k-points, bands at 469 k-points): 8 s on 16 vCPUs (AMD EPYC).", "Together these used 8.2 vCPU-minutes."]}}